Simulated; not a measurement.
{"material": "amorphous Si₀.₉Be₀.₁O₁.₉ on Si", "family": "amorphous insulators on silicon, germanium and other cubic channels", "design": {"channel": "Si", "host": "Si", "guest": "Be", "share": 0.1, "nitrogen": 0}, "what": "one cell of amorphous Si₀.₉Be₀.₁O₁.₉", "formula": "Be4O76Si36", "method": "Quenched from the melt with the learned potential PET-MAD, which also gave the vibrations, and relaxed with its cell in r²SCAN (our DFT code). The gap with vibrations is from one snapshot, so its difference from the gap at rest is noisy. A gap is at Γ. It passes over one filled level for every 20 anions, and up to as many empty ones that are spread over fewer than ten atoms. The optical permittivity is from r²SCAN in VASP.", "check_against_measurements": {"summary": "This method failed its check, against internal photoemission from one group on 12 channels and photoemission from seven groups on silicon. Between channels, a change in the insulator's conduction edge over the channel's valence edge was 0.68 eV off (root mean square), where 0.5 was allowed and predicting no change gives 0.70. A change of insulator was 0.69 eV off for electrons, against 0.64, and 0.87 for holes, against 0.92. Without silica, both were about twice as far off as predicting no change. Against internal photoemission, the conduction edges of insulators other than silica lay 0.5 eV too low on silicon, on average, and 0.5 eV too high on germanium. Barriers for holes were 0.7 eV too high on average, and Al₂O₃'s and HfO₂'s on silicon 0.9 to 2.3 eV too high. Nine of the alloy channels weren't compared, SiGe among them. The channel's gap, which the barrier for electrons subtracts, is unchecked, as are the density, the permittivity and the bonds.", "properties": {}}, "caveats": ["By our own rule, a cell is partly crystallised if its cations' strongest Bragg peak is over half a perfect crystal's. Glassy ones have 0.15 to 0.4 of it, and some lie between.", "The hybrid's gaps of these glasses can miss those of real films by about 2 eV either way. Silica's is 9.9 eV against a measured 8.9 (Afanas'ev and Stesmans, 2000)."], "quench_ps": 13.8, "partly_crystallised": false, "density_g_cm3": 2.327, "optical_permittivity_zz": 2.202, "gap_ev": {"r2scan": 5.659, "hse06": 6.776, "dielectric_dependent_pbe0": 9.7, "dielectric_dependent_pbe0_with_vibrations": 9.436}, "cations": {"Be": {"anions_around": 3.75, "median_bond_angstrom": 1.648}, "Si": {"anions_around": 4.0, "median_bond_angstrom": 1.62}}, "largest_force_left_ev_angstrom": 0.041, "structure_from_learned_potential": {"lattice_angstrom": [[11.714, 0.0, 0.0], [0.0, 11.714, 0.0], [0.0, 0.0, 11.714]], "sites_fractional": [["O", 0.4917, 0.7678, 0.3675], ["O", 0.3684, 0.1195, 0.6292], ["O", 0.6744, 0.5015, 0.4427], ["O", 0.5995, 0.3674, 0.8077], ["Si", 0.4056, 0.6564, 0.7248], ["Si", 0.7819, 0.5766, 0.4857], ["Si", 0.2246, 0.3917, 0.5035], ["Si", 0.82, 0.1923, 0.3067], ["O", 0.4693, 0.9785, 0.3141], ["O", 0.2835, 0.6529, 0.6611], ["O", 0.1786, 0.2164, 0.7073], ["Si", 0.6265, 0.0172, 0.894], ["O", 0.725, 0.6866, 0.5483], ["O", 0.0162, 0.5949, 0.8996], ["Si", 0.0702, 0.2372, 0.6198], ["Si", 0.1381, 0.9079, 0.7526], ["Si", 0.6442, 0.6722, 0.6609], ["O", 0.8729, 0.1521, 0.9716], ["O", 0.1425, 0.7336, 0.5047], ["Si", 0.7085, 0.6308, 0.9921], ["O", 0.1173, 0.0834, 0.2856], ["Si", 0.977, 0.244, 0.996], ["O", 0.5329, 0.9159, 0.9059], ["Si", 0.8682, 0.4093, 0.662], ["O", 0.3989, 0.7433, 0.8316], ["O", 0.5088, 0.6992, 0.6412], ["Si", 0.2958, 0.3018, 0.2789], ["O", 0.7912, 0.1691, 0.1745], ["O", 0.5232, 0.357, 0.372], ["O", 0.8429, 0.8617, 0.3353], ["O", 0.4068, 0.2889, 0.7703], ["O", 0.2552, 0.9285, 0.689], ["O", 0.902, 0.7722, 0.8109], ["Si", 0.0622, 0.2039, 0.2501], ["O", 0.6882, 0.7675, 0.748], ["O", 0.6561, 0.5405, 0.7007], ["O", 0.1026, 0.0117, 0.8371], ["O", 0.743, 0.9548, 0.8435], ["O", 0.0874, 0.2158, 0.919], ["Si", 0.1473, 0.9953, 0.3879], ["Si", 0.7835, 0.8603, 0.1926], ["Si", 0.978, 0.9878, 0.569], ["O", 0.6489, 0.8652, 0.2221], ["Si", 0.4176, 0.6522, 0.347], ["O", 0.5734, 0.1323, 0.8325], ["O", 0.4379, 0.5241, 0.7604], ["O", 0.5914, 0.3658, 0.1599], ["O", 0.6448, 0.6236, 0.116], ["Si", 0.0218, 0.6991, 0.8069], ["O", 0.8519, 0.6303, 0.3778], ["Si", 0.3123, 0.0262, 0.0265], ["Si", 0.7934, 0.0872, 0.0656], ["Si", 0.781, 0.9535, 0.434], ["O", 0.2266, 0.037, 0.4872], ["O", 0.2799, 0.6725, 0.343], ["O", 0.0108, 0.2131, 0.1245], ["O", 0.459, 0.5012, 0.0376], ["O", 0.1315, 0.2893, 0.505], ["Si", 0.4426, 0.0977, 0.2505], ["Be", 0.5763, 0.5087, 0.8133], ["O", 0.3142, 0.3589, 0.6091], ["Si", 0.9164, 0.4967, 0.912], ["O", 0.7903, 0.0767, 0.3764], ["Si", 0.169, 0.7503, 0.3708], ["O", 0.1976, 0.8783, 0.331], ["O", 0.1753, 0.044, 0.0518], ["O", 0.8703, 0.4736, 0.7853], ["O", 0.2968, 0.3892, 0.3869], ["Si", 0.7741, 0.8173, 0.8414], ["O", 0.0224, 0.9608, 0.4411], ["O", 0.3023, 0.1095, 0.9103], ["O", 0.4537, 0.5602, 0.4445], ["Si", 0.3151, 0.2299, 0.6804], ["Si", 0.5624, 0.8798, 0.3345], ["O", 0.9994, 0.1212, 0.5983], ["O", 0.6666, 0.0663, 0.0178], ["Be", 0.2888, 0.0184, 0.5996], ["O", 0.5609, 0.1681, 0.2543], ["O", 0.4521, 0.6037, 0.2249], ["O", 0.4833, 0.282, 0.9822], ["O", 0.0466, 0.7197, 0.3059], ["Si", 0.5452, 0.4567, 0.4647], ["Si", 0.4735, 0.3732, 0.0854], ["Si", 0.5068, 0.6167, 0.0993], ["Be", 0.427, 0.4133, 0.681], ["Si", 0.162, 0.6344, 0.5993], ["Si", 0.5217, 0.2611, 0.8511], ["O", 0.9505, 0.2284, 0.3309], ["O", 0.1612, 0.2982, 0.2518], ["O", 0.4674, 0.7354, 0.0421], ["O", 0.3323, 0.8957, 0.9896], ["Si", 0.4361, 0.8206, 0.9384], ["O", 0.8553, 0.7418, 0.1777], ["O", 0.8201, 0.5511, 0.9934], ["Si", 0.6047, 0.2973, 0.279], ["O", 0.5309, 0.4024, 0.592], ["O", 0.9849, 0.3336, 0.6645], ["O", 0.8736, 0.5066, 0.5601], ["O", 0.6498, 0.913, 0.438], ["O", 0.7313, 0.2933, 0.3351], ["Be", 0.6468, 0.3984, 0.6763], ["O", 0.1679, 0.5127, 0.5321], ["O", 0.1248, 0.7896, 0.8261], ["O", 0.0314, 0.9053, 0.662], ["O", 0.0535, 0.6385, 0.6846], ["Si", 0.9107, 0.7276, 0.3051], ["O", 0.3656, 0.3444, 0.1679], ["O", 0.9506, 0.3768, 0.9734], ["Si", 0.1606, 0.1005, 0.9216], ["O", 0.8421, 0.9534, 0.5559], ["O", 0.8341, 0.9611, 0.1158], ["O", 0.6128, 0.5927, 0.9044], ["O", 0.756, 0.3369, 0.6419], ["O", 0.7439, 0.7653, 0.9678], ["O", 0.3459, 0.1759, 0.3107], ["O", 0.4015, 0.0679, 0.1216]]}, "structure_after_r2scan": {"lattice_angstrom": [[11.67, 0.088, -0.029], [0.088, 11.511, 0.203], [-0.029, 0.203, 12.026]], "sites_fractional": [["O", 0.498, 0.7623, 0.3698], ["O", 0.3728, 0.1188, 0.629], ["O", 0.6779, 0.4942, 0.4483], ["O", 0.5966, 0.3681, 0.8112], ["Si", 0.4041, 0.6613, 0.7269], ["Si", 0.7802, 0.5749, 0.4912], ["Si", 0.225, 0.3939, 0.503], ["Si", 0.8183, 0.1932, 0.2955], ["O", 0.4666, 0.9742, 0.3096], ["O", 0.282, 0.6591, 0.6641], ["O", 0.1813, 0.2136, 0.7056], ["Si", 0.6277, 0.0158, 0.8948], ["O", 0.7178, 0.6869, 0.5453], ["O", 0.0179, 0.5921, 0.8965], ["Si", 0.0706, 0.2384, 0.6218], ["Si", 0.1416, 0.9078, 0.7497], ["Si", 0.6422, 0.6759, 0.6591], ["O", 0.874, 0.1483, 0.9738], ["O", 0.1451, 0.739, 0.5046], ["Si", 0.7047, 0.6285, 0.9868], ["O", 0.1207, 0.0871, 0.2874], ["Si", 0.9777, 0.2402, 0.9952], ["O", 0.5351, 0.9134, 0.9037], ["Si", 0.8685, 0.4086, 0.6715], ["O", 0.3996, 0.742, 0.8345], ["O", 0.5058, 0.7079, 0.6443], ["Si", 0.2902, 0.3056, 0.2791], ["O", 0.7877, 0.1711, 0.1673], ["O", 0.5241, 0.3518, 0.3775], ["O", 0.8468, 0.8584, 0.3379], ["O", 0.4038, 0.2893, 0.7705], ["O", 0.2592, 0.9269, 0.6879], ["O", 0.9034, 0.774, 0.8071], ["Si", 0.0617, 0.207, 0.245], ["O", 0.6919, 0.7693, 0.7413], ["O", 0.654, 0.5414, 0.7015], ["O", 0.1074, 0.0118, 0.8312], ["O", 0.7425, 0.9577, 0.8385], ["O", 0.0823, 0.2149, 0.9126], ["Si", 0.1513, 0.998, 0.3907], ["Si", 0.7864, 0.8576, 0.2003], ["Si", 0.9794, 0.9897, 0.5666], ["O", 0.6512, 0.8625, 0.226], ["Si", 0.4219, 0.6485, 0.3484], ["O", 0.5696, 0.1351, 0.8395], ["O", 0.4368, 0.5244, 0.7576], ["O", 0.5825, 0.3702, 0.162], ["O", 0.6451, 0.6195, 0.1096], ["Si", 0.0235, 0.6987, 0.8037], ["O", 0.8542, 0.6261, 0.3864], ["Si", 0.3103, 0.0278, 0.0255], ["Si", 0.793, 0.0848, 0.0661], ["Si", 0.7835, 0.9525, 0.4313], ["O", 0.2324, 0.0368, 0.4865], ["O", 0.2839, 0.6711, 0.3464], ["O", 0.0177, 0.2075, 0.1196], ["O", 0.4504, 0.5087, 0.0409], ["O", 0.1286, 0.2943, 0.5085], ["Si", 0.4369, 0.0972, 0.2475], ["Be", 0.5751, 0.5099, 0.812], ["O", 0.3173, 0.3584, 0.6053], ["Si", 0.9163, 0.4965, 0.9118], ["O", 0.7937, 0.0743, 0.3657], ["Si", 0.1723, 0.7501, 0.3734], ["O", 0.1991, 0.8808, 0.3329], ["O", 0.1717, 0.0397, 0.0442], ["O", 0.8696, 0.4737, 0.7892], ["O", 0.2917, 0.3892, 0.3861], ["Si", 0.774, 0.8175, 0.8355], ["O", 0.0259, 0.9657, 0.4431], ["O", 0.3013, 0.1155, 0.9113], ["O", 0.4554, 0.554, 0.4468], ["Si", 0.3178, 0.2285, 0.6798], ["Si", 0.5647, 0.8777, 0.3347], ["O", 0.9984, 0.1242, 0.5961], ["O", 0.6684, 0.0589, 0.0163], ["Be", 0.2934, 0.0179, 0.5981], ["O", 0.555, 0.1681, 0.2511], ["O", 0.4576, 0.6033, 0.229], ["O", 0.4764, 0.2886, 0.9836], ["O", 0.0507, 0.7153, 0.3118], ["Si", 0.5487, 0.4486, 0.4691], ["Si", 0.466, 0.3765, 0.0862], ["Si", 0.5059, 0.6178, 0.1038], ["Be", 0.4278, 0.4142, 0.68], ["Si", 0.1629, 0.6383, 0.6007], ["Si", 0.5156, 0.2643, 0.8567], ["O", 0.9474, 0.2334, 0.3177], ["O", 0.1555, 0.3071, 0.2498], ["O", 0.4674, 0.739, 0.0446], ["O", 0.333, 0.8986, 0.9845], ["Si", 0.4362, 0.8204, 0.9369], ["O", 0.8568, 0.7359, 0.1871], ["O", 0.819, 0.5494, 0.9899], ["Si", 0.5984, 0.2974, 0.2787], ["O", 0.5338, 0.3971, 0.596], ["O", 0.9876, 0.3337, 0.6727], ["O", 0.8725, 0.5081, 0.5702], ["O", 0.6517, 0.9136, 0.4339], ["O", 0.7281, 0.2932, 0.3261], ["Be", 0.6469, 0.397, 0.6824], ["O", 0.1718, 0.5177, 0.5337], ["O", 0.1276, 0.787, 0.824], ["O", 0.0348, 0.9063, 0.6606], ["O", 0.0547, 0.6403, 0.6843], ["Si", 0.9144, 0.7216, 0.3112], ["O", 0.3596, 0.3481, 0.1694], ["O", 0.9509, 0.3759, 0.9769], ["Si", 0.1598, 0.0992, 0.9161], ["O", 0.844, 0.9535, 0.5506], ["O", 0.8369, 0.9583, 0.1216], ["O", 0.6096, 0.5911, 0.9018], ["O", 0.7576, 0.334, 0.6551], ["O", 0.742, 0.7637, 0.9588], ["O", 0.3411, 0.1754, 0.3087], ["O", 0.394, 0.0698, 0.1221]]}, "run_times": ["r²SCAN and HSE06 on the channel's crystal in our DFT code (8 atoms): 26 s on 16 vCPUs (Intel Xeon).", "melt, quench and vibrations of the glass with PET-MAD, 6 runs (116 atoms): 2,391 to 2,605 s each on 4 vCPUs (AMD EPYC).", "r²SCAN relaxation of the glass in our DFT code, 6 runs (116 atoms): 122 to 390 s each on 16 vCPUs (AMD EPYC, Intel Xeon).", "levels of the glass in our DFT code, once with HSE06 and twice with dielectric-dependent PBE0, 6 runs (116 atoms): 245 to 318 s each on 16 vCPUs (AMD EPYC, Intel Xeon).", "melt and quench of the insulator on the channel with PET-MAD, 10 runs (232 atoms): 1,184 to 1,641 s each on 16 vCPUs (AMD EPYC).", "r²SCAN relaxation of the stack in our DFT code, 10 runs (232 atoms): 97 to 376 s each on 16 vCPUs (AMD EPYC, Intel Xeon)."]}